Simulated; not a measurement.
{"formula": "NiPtAl2", "space_group": "P4/mmm", "property": "relaxed structure and formation energy", "method": {"name": "r²SCAN", "program": "our DFT code", "known_error": "On alloys and other crystals with few anions or none in our tests, it missed measured formation enthalpies by 0.05 eV per atom and volumes by 1.5% on average. Its competing phases and elements may have used any of our builds. Put on one zero, their energies agreed within 0.13 meV per atom in nine of ten, but about one magnetic run in fifty ended in another state."}, "notes": ["A learned potential took the relaxation's first steps, and DFT finished it. No distortion of lower symmetry was looked for, except any that an order of spins or orbitals brings, so the crystal may be unstable against one.", "The values with spin–orbit coupling rest on a further run, with no atom moved. All the others leave it out. In our tests on six compounds, our DFT code and VASP differed by 0.01 eV per atom on average in the coupling's effect on the formation energy.", "The hull is built from a list of measured and predicted phases of these elements, in the same method. Most of those were relaxed by a learned potential and then loosely by DFT, which in a few left the potential's cell as it was.", "In our tests the cohesive energies of 22 transition metals missed by 0.4 eV per atom on average, and a compound carries its elements' errors in proportion.", "The states at the Fermi level are averaged over about 0.1 eV.", "The formation energy is relative to ferromagnetic fcc Ni, fcc Pt and fcc Al."], "caution": "Some of these results are doubtful; see the notes after them.", "values": {"formation_energy_eV_per_atom": -0.82, "energy_above_hull_meV_per_atom": 73, "cohesive_energy_eV_per_atom": 5.2, "band_gap_eV": 0.0, "states_at_fermi_level_per_eV_per_atom": 0.4, "unenhanced_sommerfeld_coefficient_mJ_per_K2_per_mol_of_atoms": 0.95, "density_g_per_cm3": 9.68, "volume_Å3_per_atom": 13.2, "magnetic_order": "none", "formation_energy_with_spin_orbit_eV_per_atom": -0.806, "band_gap_with_spin_orbit_eV": 0.0, "states_at_fermi_level_with_spin_orbit_per_eV_per_atom": 0.41, "dimensions_of_bonding": 3, "is_polar": false, "nearest_neighbours_Å": {"Ni–Al": 2.59, "Pt–Al": 2.59}, "neighbours": {"Ni": "8 Al at 2.59 Å and 4 Pt at 2.88 Å", "Pt": "8 Al at 2.59 Å and 4 Ni at 2.88 Å", "Al": "4 Ni at 2.59 Å, 4 Pt at 2.59 Å and 4 Al at 2.88 Å"}, "shortest_distances_of_other_pairs_Å": {"Ni–Ni": 3.19, "Pt–Pt": 3.19}, "lowest_mixture_of_other_formulas": [{"formula": "NiAl", "space_group": "Pm-3m", "share_of_atoms": 0.5, "formation_energy_eV_per_atom": -0.676, "structure_is_from": "the Materials Project"}, {"formula": "PtAl", "space_group": "P2_13", "share_of_atoms": 0.5, "formation_energy_eV_per_atom": -1.11, "structure_is_from": "the Materials Project"}], "energy_above_that_mixture_meV_per_atom": 73}, "structure": {"cell": {"a": 4.067, "c": 3.193}, "sites": [["Ni", "1a", 0, 0, 0], ["Pt", "1c", 0.5, 0.5, 0], ["Al", "2e", 0, 0.5, 0.5]], "relaxed_in": "r²SCAN", "before_relaxation": {"source": "a calculated one from the Alexandria database", "space_group": "P4/mmm", "cell": {"a": 4.068, "c": 3.278}, "sites": [["Ni", "1a", 0, 0, 0], ["Pt", "1c", 0.5, 0.5, 0], ["Al", "2e", 0, 0.5, 0.5]]}}, "notes_on_the_results": {"notes": ["Another structure of this formula, one from Alexandria in space group Fm-3m, lies 34 meV per atom below the crystal. That structure has a formation energy of −0.854 eV per atom and 13.2 Å³ per atom, and is listed with 4 atoms in its primitive cell. On its own mesh of k-points, that structure's gap is zero in r²SCAN.", "No lower state came from starting with parallel or opposed spins."]}, "run_times": {"relaxation_and_ground_state": ["The learned potential PET-OMat, first guess at the structure, which DFT may not use (4 atoms): 6 s on 4 vCPUs (Intel Xeon).", "Our DFT code, r²SCAN single point, 11 runs: from 4 s (4 atoms, 160 k-points, spin-polarised) to 14 s (4 atoms, 588 k-points, spin-polarised, light settings) on 4 vCPUs (Intel Xeon), summing to 81 s.", "Our DFT code, r²SCAN relaxation (4 atoms, 686 k-points, 5 steps): 7 s on 4 vCPUs (Intel Xeon).", "Our DFT code, r²SCAN relaxation (4 atoms, 4,056 k-points, 7 steps): 19 s on 16 vCPUs (Intel Xeon).", "Our DFT code, r²SCAN single point with band energies (4 atoms, 784 k-points, bands at 340 k-points): 7 s on 4 vCPUs (Intel Xeon).", "Our DFT code, r²SCAN single point with density of states (4 atoms, 2,662 k-points): 11 s on 4 vCPUs (Intel Xeon).", "Our DFT code, r²SCAN+SOC single point with density of states (4 atoms, 2,662 k-points): 16 s on 16 vCPUs (Intel Xeon).", "Together these used 17 vCPU-minutes."]}}